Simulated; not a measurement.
{"formula": "BaTi(AsO4)2", "space_group": "C2/m", "property": "effective masses", "method": {"name": "r²SCAN without spin–orbit coupling or phonons, as the bare bands' conductivity masses, averaged over each edge's carriers at 300 K", "program": "The DFT code and BoltzTraP2 26.3.1", "known_error": "In our tests against HSE06 with spin–orbit coupling, r²SCAN's mean masses were 8% off for the electrons of 12 semiconductors and 13% off for the holes of nine, which were mostly too light."}, "notes": ["A carrier's mass is the harmonic mean over directions.", "The distance to the next band is the least at one k-point, among the states within 0.1 eV of the edge.", "Values are capped at 50 mₑ. A heavier mass is only rough, and the interpolation's noise can make it far too light.", "Coordinates of k are in the reciprocal axes of the conventional cell.", "The remaining notes are on the crystal's structure and ground state.", "In a wide-gap oxide of Ti, V, Nb, Ta, Mo or W, the gap in r²SCAN is typically 0 to 15% below the measured edge of absorption, by our tests."], "structure": {"cell": {"a": 8.374, "b": 5.444, "c": 7.82, "beta": 94.44}, "sites": [["Ba", "2a", 0, 0, 0], ["Ti", "2c", 0, 0, 0.5], ["As", "4i", 0.3702, 0, 0.7053], ["O", "4i", 0.226, 0, 0.5433], ["O", "4i", 0.3118, 0, 0.9032], ["O", "8j", 0.0134, 0.2477, 0.3175]], "relaxed_in": "r²SCAN", "starting_structure": "a calculated one from the Materials Project"}, "values": {"electron_mass_mₑ": 1.7, "electron_masses_by_direction_mₑ": {"along b": 0.9, "along a": 1.7, "normal to the ab plane": "over 50"}, "electron_density_of_states_mass_mₑ": 2.7, "effective_density_of_conduction_states_at_300_K_per_cm3": 1.1e+20, "conduction_bottom_at": "zone-boundary point k = (1, 0, −0.5)", "distance_to_the_next_conduction_band_eV": 0.41, "hole_mass_mₑ": 2.5, "hole_masses_by_direction_mₑ": {"along b": 1.5, "at 13° from [10−1]": 2.1, "at 9° from [101]": 28}, "hole_density_of_states_mass_mₑ": 6.0, "effective_density_of_valence_states_at_300_K_per_cm3": 3.7e+20, "valence_top_at": "zone-boundary point k = (1, 0, 0)", "distance_to_the_next_valence_band_eV": 0.01}, "ground_state": {"method": "r²SCAN", "program": "dft", "energy_above_hull_meV_per_atom": 0, "magnetic_order": "none"}, "notes_on_the_results": {"notes": ["Electrons, whose edge lies at the zone-boundary point k = (1, 0, −0.5): 0.90 mₑ along b, 1.67 along a and 57 normal to the ab plane, with a harmonic mean of 1.73. Their density-of-states mass, with all bands and valleys, is 2.70 mₑ. At the edge's own wavevector, the next band lies 0.48 eV higher. Among the states within 0.1 eV of the edge, that vertical distance falls to about 0.41 eV."]}, "run_times": {"this_property": ["r²SCAN single point with band energies (12 atoms, 48 k-points, bands at 88 k-points): 18 s on 4 vCPUs (AMD EPYC).", "r²SCAN single point with band energies, 4 runs (12 atoms, 48 k-points): from 9 s (bands at 255 k-points) to 16 s (bands at 282 k-points) on 16 vCPUs (AMD EPYC), summing to 49 s.", "BoltzTraP2, band interpolation and Boltzmann transport (12 atoms, 6 bands, 593 irreducible k-points): 9 s on 4 vCPUs (AMD EPYC).", "Together these used 15 vCPU-minutes."]}}